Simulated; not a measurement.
{"title": "Electromigration: the electrons' wind on dissolved Ag as it jumps into a vacancy of Ru", "method": "Plane-wave PAW DFT, at 570 eV with a Fermi–Dirac smearing of 0.1 eV and no spin–orbit coupling, in a cell of 72 sites at the cold lattice. r²SCAN relaxed this named jump's ends, from shaken starts, and its path, by a nudged elastic band of five images, and searched its start and top for lower electronic states. Other routes through the crystal weren't searched here. On a spline through that band, and with no further relaxation, 9 images (half of them by symmetry) gave self-consistent Hamiltonians on 6×6×6 k-points, which the program projected on s, p and d orbitals on 2×2×2. The highest energy is that of a parabola through the top three. The wind is from our own script, and not from that program. It sets each Hamiltonian into the infinite crystal, solves for the scattered waves at the Fermi level (broadened by 0.06 eV) to all orders, fills them as a current would with one relaxation time for all, and sums their work on the atom and its yielding neighbours. Between images it interpolates the Hamiltonians by a cubic, and takes more points of that wherever the force peaks. PBEsol, RPBE and LAK take the same path, scaled to each one's own volume of the crystal, and start from the same spin state. This is a jump in the bulk, whereas atoms in a thin line mostly move along its boundaries and faces. LAK's energies aren't given.", "our tests": "From cells of 64 sites to ones of 108 or 125, r²SCAN's K changed by 1 to 11% for the own atoms of Al, Cu and Mo, by 9 µΩ·cm (over half of a value near zero) for Rh's, and by 40% for Ni in NiAl. From about 100 sites to twice as many, it changed by 7% for that jump and by 4% for one of Al in CuAl2. Twice as many images changed it by 2% or less for Mn in Cu and Nb in Al3Nb, by 3 and 12 µΩ·cm (17% and nearly all, of values near zero) for Ir in IrAl and Rh in RhSi, and by 6 to 48% for Co in Cu, Rh, Ir, W and Co2Si, whose electronic state seems to switch on the way. A band of 11 images changed it by at most 5% in five crooked jumps, and twice the broadening raised Mo's by 11%. On unrelaxed jumps in PBEsol, a rough second route through the program's own linear response gave the force at the top within about 15% in Cu and Al and 35% in Mo. The single relaxation time is untested, and matters most where electrons and holes nearly cancel.", "lab check": "This method missed its lab check. Against 14 firmly measured effective charges times resistivities, nearly all in noble or simple metals, the main method had the wrong sign in 1 (sodium, whose cold cell distorted), and erred by a factor of 1.7 on average, with a wrong sign counted as tenfold. Against 14 less certain ones it had the wrong sign in 4, and the factor was 3.3. In transition metals its sign was wrong in 3 of 4. Most measurements include the direct force, and laboratories differ severalfold. We found none for Ru, Mo, Rh, Ir, W or a compound.", "host": {"formula": "Ru", "structure": "hcp", "space group": "P6_3/mmc (194)", "a, b and c in r²SCAN, Å": [2.705, 2.705, 4.264]}, "jump": {"sites": "from the Ru site to another", "length, Å": 2.64, "in units of a, b and c": [0.33, 0.67, 0.5], "its path, in r²SCAN": "With its copies this jump leads through the whole crystal."}, "result": {"about": "K is the current's work over the whole jump, divided by the jump's length, the charge e and the current density. It's negative where the atom is pushed along the electrons' flow, towards the anode, and K over the metal's resistivity is the wind's part of this jump's effective charge Z*. The field's direct force isn't in it. An element's measured Z* combines all the jumps that carry it through the crystal, and a solute's also has the flow of vacancies around it.", "the wind's coefficient K, in µΩ·cm, for a current along the jump": {"r²SCAN": 24, "PBEsol": 24, "RPBE": 25, "LAK": 26}, "K with the Fermi level 0.05 eV lower and higher, in r²SCAN": [25, 23], "direction": "As calculated, with the current along the jump, the wind pushes it against the electrons' flow in each method, and their range is 8% of their mean. K's real sign may be the opposite, since this method often had the wrong sign against the few, uncertain measurements in transition metals.", "K for other currents, over the jump's length in their direction, in r²SCAN": {"along c": 21, "across c": 30}, "the size of its mean force at 10 MA/cm², in r²SCAN, eV/µm": 0.024, "the highest energy over the start, with no current, eV": {"r²SCAN": 1.38, "PBEsol": 1.48, "RPBE": 1.25}, "rates": {"about": "The common logarithm of (kT/h) exp(−E/kT), per second, for this jump once the vacancy is there, with the highest energy as E. The prefactor is assumed, so it may be a power of ten or two off. In our tests, larger cells changed such barriers by up to 7%, or by up to about 2.5 powers of ten at 105 °C.", "105 °C": {"r²SCAN": -5.5, "PBEsol": -6.8, "RPBE": -3.8}, "400 °C": {"r²SCAN": 2.8, "PBEsol": 2.1, "RPBE": 3.8}}}, "along the path, in r²SCAN": {"the atom's progress along the jump at each image, Å": [0.11, 0.38, 0.68, 1.0, 1.32, 1.64, 1.97, 2.27, 2.54], "energy at each image, eV": [0.0, 0.22, 0.71, 1.2, 1.38, 1.2, 0.71, 0.22, 0.0], "K in each stretch between images, µΩ·cm": [-26, 25, 59, 39, 39, 58, 25, -26], "its nearest atoms in r²SCAN, Å": {"at the start": ["2 Ru at 2.66", "2 Ru at 2.69", "1 Ru at 2.72", "2 Ru at 2.73", "2 Ru at 2.77", "2 Ru at 2.78"], "at the top": ["4 Ru at 2.52", "4 Ru at 2.97"]}, "the whole defect's resistivity, µΩ·cm per at.%": {"by our script, with Ziman's formula, along the jump": {"at the start": 9.11, "at the middle image": 11.6}, "at the start, as a mean over directions": {"by that formula": 10.1, "by the program's own solver, in r²SCAN": 9.72}}}, "series": ["The electrons' wind on dissolved Ag in conductors for wiring", "The electrons' wind on atoms that jump 2.64 Å into a vacancy of Ru"], "structures, in r²SCAN": {"crystal": {"primitive vectors, Å": [[2.7045, 0.0, 0.0], [-1.3523, 2.3422, 0.0], [0.0, 0.0, 4.2635]], "atoms, Å": ["Ru 0 1.5615 1.0659", "Ru 1.3523 0.7807 3.1976"], "supercell, in primitive vectors": [[2, 4, 0], [-4, -2, 0], [0, 0, 3]]}, "the jump's two sites, Å": [[0.0, 1.5615, 1.0659], [0.0, 3.1229, 3.1976]], "the atom and its nearest at the start, from its first site": ["Ag 0 0.056 0.092", "Ru -1.379 -0.8 2.197", "Ru 1.379 -0.8 2.197", "Ru 1.347 2.385 -0.005", "Ru -1.347 2.385 -0.005", "Ru 0 1.575 -2.164", "Ru -2.733 0.004 0.016", "Ru 2.732 0.004 0.017", "Ru -1.359 -0.783 -2.17", "Ru 1.359 -0.783 -2.171", "Ru 1.367 -2.364 0.001", "Ru -1.367 -2.364 0.001", "Ru 2.688 1.561 2.13", "Ru -2.689 1.561 2.13", "Ru 0 -3.118 2.134", "Ru 2.697 1.559 -2.118", "Ru -2.697 1.56 -2.118", "Ru 0 -3.115 -2.123", "Ru 0 0.029 4.261", "Ru 0 0.002 -4.262"], "the atom and its nearest at the top, from its first site": ["Ag 0 0.781 1.066", "Ru 1.445 2.474 -0.112", "Ru -1.445 -0.912 2.244", "Ru 1.445 -0.912 2.244", "Ru -1.445 2.474 -0.112", "Ru 2.673 1.539 2.126", "Ru -2.673 0.023 0.006", "Ru -2.673 1.539 2.126", "Ru 2.673 0.023 0.006", "Ru 0 -0.002 4.25", "Ru 0 1.564 -2.118", "Ru 1.351 -2.326 0", "Ru -1.351 -2.326 0", "Ru -1.351 3.888 2.132", "Ru 1.351 3.888 2.132", "Ru 1.32 2.311 4.255", "Ru -1.32 -0.749 -2.124", "Ru 1.32 -0.749 -2.124", "Ru -1.32 2.311 4.255", "Ru 0 4.689 0.005", "Ru 0 -3.127 2.127"]}, "run_times": ["r²SCAN relaxation of the perfect crystal (2 atoms): 9 s on 8 vCPUs (AMD EPYC).", "r²SCAN relaxations and nudged elastic band in the DFT code (71 atoms): 4,661 s on 16 vCPUs (AMD EPYC).", "r²SCAN single points along a jump, with their models in local orbitals, in the DFT code (71 atoms): 8,487 s on 16 vCPUs (Intel Xeon).", "PBEsol stresses of the perfect crystal, for its volume, in the DFT code (2 atoms): 14 s on 8 vCPUs (AMD EPYC).", "PBEsol single points along a jump, with their models in local orbitals, in the DFT code (71 atoms): 2,344 s on 16 vCPUs (Intel Xeon).", "RPBE stresses of the perfect crystal, for its volume, in the DFT code (2 atoms): 15 s on 8 vCPUs (AMD EPYC).", "RPBE single points along a jump, with their models in local orbitals, in the DFT code (71 atoms): 1,514 s on 16 vCPUs (AMD EPYC).", "LAK stresses of the perfect crystal, for its volume, in the DFT code (2 atoms): 19 s on 8 vCPUs (AMD EPYC).", "LAK single points along a jump, with their models in local orbitals, in the DFT code (71 atoms): 1,461 s on 16 vCPUs (AMD EPYC).", "r²SCAN residual resistivity in the DFT code (71 atoms): 500 s on 16 vCPUs (AMD EPYC)."]}